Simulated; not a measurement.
{"formula": "La4Bi2AsN2", "space_group": "C2/m", "property": "relaxed structure and formation energy", "method": {"name": "r²SCAN+rVV10", "program": "our DFT code"}, "notes": ["A learned potential took the relaxation's first steps, and DFT finished it. No distortion of lower symmetry was looked for, except any that an order of spins or orbitals brings, so the crystal may be unstable against one.", "The values with spin–orbit coupling rest on a further run, with no atom moved. All the others leave it out. In our tests on six compounds, our DFT code and VASP differed by 0.01 eV per atom on average in the coupling's effect on the formation energy.", "The hull is built from a list of measured and predicted phases of these elements, in the same method. Most of those were relaxed by a learned potential and then loosely by DFT, which in a few left the potential's cell as it was.", "Without spin–orbit coupling, which lowers free atoms of Tl, Pb, Bi and Po, the cohesive energy is too high.", "The states at the Fermi level are averaged over about 0.1 eV.", "A label such as La1 counts that element's sites, in the structure's order.", "Our list of phases has no other structure of this formula, so none was compared."], "structure": {"cell": {"a": 16.251, "b": 4.249, "c": 9.078, "beta": 118.27}, "sites": [["La", "4i", 0.2207, 0, 0.1318], ["La", "4i", 0.4754, 0, 0.2078], ["Bi", "4i", 0.1013, 0, 0.5546], ["As", "2a", 0, 0, 0], ["N", "4i", 0.3228, 0, 0.0179]], "relaxed_in": "r²SCAN+rVV10", "before_relaxation": {"source": "a calculated one from the Alexandria database", "space_group": "C2/m", "cell": {"a": 16.46, "b": 4.198, "c": 9.34, "beta": 118.39}, "sites": [["La", "4i", 0.2206, 0, 0.1279], ["La", "4i", 0.4746, 0, 0.2054], ["Bi", "4i", 0.1009, 0, 0.5495], ["As", "2a", 0, 0, 0], ["N", "4i", 0.3232, 0, 0.0205]]}}, "values": {"formation_energy_eV_per_atom": -1.375, "energy_above_hull_meV_per_atom": 62, "cohesive_energy_eV_per_atom": 5.23, "band_gap_eV": 0.0, "states_at_fermi_level_per_eV_per_atom": 0.31, "unenhanced_sommerfeld_coefficient_mJ_per_K2_per_mol_of_atoms": 0.72, "density_g_per_cm3": 6.48, "volume_Å3_per_atom": 30.67, "magnetic_order": "none", "formation_energy_with_spin_orbit_eV_per_atom": -1.39, "band_gap_with_spin_orbit_eV": 0.0, "states_at_fermi_level_with_spin_orbit_per_eV_per_atom": 0.27, "dimensions_of_bonding": 3, "is_polar": false, "nearest_neighbours_Å": {"La–N": 2.25, "Bi–Bi": 2.96, "La–As": 2.99}, "neighbours": {"La1": "3 N (1 at 2.33 and 2 at 2.44 Å), 1 As at 3.20 Å, 2 Bi at 3.63 Å and 5 La (2 at 3.65 and 3 at 3.86 Å)", "La2": "1 N at 2.25 Å, 2 As at 2.99 Å, 4 Bi (2 at 3.54 and 2 at 3.64 Å) and 3 La at 3.86 Å", "Bi": "1 Bi at 2.96 Å and 6 La (2 at 3.54, 2 at 3.63 and 2 at 3.64 Å)", "As": "6 La (4 at 2.99 and 2 at 3.20 Å) [AsLa₆ octahedron, angles 77 to 103°]", "N": "4 La (1 at 2.25, 1 at 2.33 and 2 at 2.44 Å)"}, "lowest_mixture_of_other_formulas": [{"formula": "La2BiN", "space_group": "P4/nmm", "share_of_atoms": 0.444, "formation_energy_eV_per_atom": -1.521, "structure_is_from": "the Materials Project"}, {"formula": "LaAs", "space_group": "Fm-3m", "share_of_atoms": 0.222, "formation_energy_eV_per_atom": -1.834, "structure_is_from": "the Materials Project"}, {"formula": "LaN", "space_group": "I4mm", "share_of_atoms": 0.222, "formation_energy_eV_per_atom": -1.593, "structure_is_from": "our own calculations"}, {"formula": "Bi", "share_of_atoms": 0.111}], "energy_above_that_mixture_meV_per_atom": 62}, "notes_on_the_results": {"notes": ["Through its 1 As and 3 N, La1 shares edges with 4 La, and corners with 6 La (La–N/As–La 103 to 180°). Through its 2 As and 1 N, La2 shares edges with 3 La, and corners with 7 La (La–N/As–La 91 to 180°). That count leaves out Bi.", "The formation energy is relative to double hcp La, rhombohedral Bi, grey As and N₂ molecules.", "The LaN in the mixture lies 10 meV per atom below a measured form, which is in space group Fm-3m (COD 1537959).", "No lower state came from starting with parallel spins."], "on_the_method": {"known_error": "On compounds with a large volume per atom in our tests, it missed measured formation enthalpies by 0.06 eV per atom and volumes by 1.7% on average. Its competing phases and elements may have used any of our builds. Put on one zero, their energies agreed within 0.13 meV per atom in nine of ten, but about one magnetic run in fifty ended in another state."}}, "run_times": {"relaxation_and_ground_state": ["The learned potential PET-MAD, first guess at the structure, which DFT may not use (9 atoms): 12 s on 4 vCPUs (Intel Xeon).", "Our DFT code, r²SCAN+rVV10 single point, 2 runs (9 atoms): 15 s (120 k-points, light settings) and 16 s (40 k-points, spin-polarised) on 4 vCPUs (AMD EPYC).", "Our DFT code, r²SCAN+rVV10 single point, 3 runs (9 atoms): from 8 s (120 k-points, spin-polarised, light settings) to 14 s (360 k-points) on 16 vCPUs (AMD EPYC), summing to 34 s.", "Our DFT code, r²SCAN+rVV10 relaxation, 2 runs (9 atoms): 14 s (144 k-points, 7 steps) and 28 s (360 k-points, 6 steps) on 16 vCPUs (AMD EPYC).", "Our DFT code, r²SCAN+rVV10 single point with band energies (9 atoms, 200 k-points, bands at 241 k-points): 21 s on 16 vCPUs (AMD EPYC).", "Our DFT code, r²SCAN+rVV10 single point with density of states (9 atoms, 80 k-points, 640-point k-mesh for the density of states): 17 s on 16 vCPUs (AMD EPYC).", "Our DFT code, r²SCAN+rVV10+SOC single point with density of states (9 atoms, 80 k-points, 640-point k-mesh for the density of states): 55 s on 16 vCPUs (AMD EPYC).", "Together these used 48 vCPU-minutes."]}}